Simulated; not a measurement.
{"formula": "Ba2LaNbO6", "space_group": "I4/m", "property": "spin–orbit splittings at the band edges", "method": {"name": "r²SCAN with spin–orbit coupling", "program": "dft", "known_error": "In our tests on 11 semiconductors with no atom heavier than tellurium, r²SCAN's split-off energies were typically 5% under the measured ones (in Carrier and Wei, arXiv:cond-mat/0403409), while its gaps are usually too narrow, and its spin splittings have had only one test against measurement (Sakano et al., arXiv:1205.3005)."}, "notes": ["The bands, and so the gap, were made self-consistent with spin–orbit coupling, with no atom moved.", "The crystal has an inversion, which with time reversal keeps every level twofold, so no band's spins are split.", "Coordinates of k are in the reciprocal axes of the conventional cell.", "The remaining notes are on the crystal's structure and ground state.", "In a wide-gap oxide of Ti, V, Nb, Ta, Mo or W, the gap in r²SCAN is typically 0 to 15% below the measured edge of absorption, by our tests."], "values": {"r²SCAN_gap_without_the_coupling_eV": 3.58, "r²SCAN_gap_with_the_coupling_eV": 3.57, "valence_top_at": "near k = (0.23, 0.08, 0.98)", "conduction_bottom_at": "zone-boundary point k = (0.5, 0.5, 0)", "valence_spin_splitting_meV": 0, "valence_spin_splitting_coefficient_α_eV_Å": 0, "conduction_spin_splitting_meV": 0, "conduction_spin_splitting_coefficient_α_eV_Å": 0}, "structure": {"cell": {"a": 6.075, "c": 8.765}, "sites": [["Ba", "4d", 0, 0.5, 0.25], ["La", "2a", 0, 0, 0], ["Nb", "2b", 0, 0, 0.5], ["O", "4e", 0, 0, 0.271], ["O", "8h", 0.2201, 0.326, 0]], "relaxed_in": "r²SCAN", "starting_structure": "a guess, made by putting other elements into another crystal's structure, and relaxing or resizing it with learned potentials"}, "ground_state": {"method": "r²SCAN", "program": "dft", "energy_above_hull_meV_per_atom": 0, "magnetic_order": "none"}, "notes_on_the_results": {"notes": ["Without the coupling, neither edge is a threefold level that lies clear of the other bands, so no split-off energy is given."]}, "run_times": {"this_property": ["r²SCAN+SOC single point with band energies (10 atoms, 4×4×4 k-mesh, with a search for the band edges over many further k-points): 10 s on 16 vCPUs (AMD EPYC)."]}}